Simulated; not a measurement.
{"formula": "CaRhPtAl5", "space_group": "Imm2", "property": "plasma frequency and Fermi velocity", "method": {"name": "r²SCAN", "program": "The DFT code and BoltzTraP2 26.3.1", "known_error": "In our tests on 28 metals, its plasma frequencies missed the measured ones by 13% in the median and were mostly too high, most of all in the magnets Fe and FeSn, at 1.7 and 2.6 times the measured."}, "notes": ["BoltzTraP2 interpolated the bands from 268 irreducible k-points. The sums over the Fermi surface are at 300 K, without spin–orbit coupling. The plasma frequency is Drude's, unscreened. All electrons are taken to have one mean free path λ, which isn't calculated. Correlations that make electrons heavier are left out."], "values": {"plasma_frequency_eV": 4.69, "rms_fermi_velocity_1e5_m_per_s": 6.09, "resistivity_times_mean_free_path_1e-16_ohm_m2": 14.5, "lowest_plasma_frequency_eV": 3.9, "highest_plasma_frequency_eV": 5.63, "resistivity_times_mean_free_path_along_best_axis_1e-16_ohm_m2": 10.4, "resistivity_times_mean_free_path_along_worst_axis_1e-16_ohm_m2": 20.5}, "structure": {"cell": {"a": 3.937, "b": 7.387, "c": 9.918}, "sites": [["Ca", "2a", 0, 0, 0], ["Rh", "2b", 0, 0.5, 0.2379], ["Pt", "2b", 0, 0.5, 0.7542], ["Al", "2b", 0, 0.5, 0.9989], ["Al", "4d", 0, 0.188, 0.6517], ["Al", "4d", 0, 0.194, 0.3438]], "relaxed_in": "r²SCAN", "starting_structure": "a calculated one from the Open Quantum Materials Database"}, "ground_state": {"method": "r²SCAN", "program": "dft", "energy_above_hull_meV_per_atom": 89, "magnetic_order": "none"}, "notes_on_the_results": {"notes": ["The plasma frequency is 5.63 eV along a, 4.36 along c and 3.90 along b, with a root mean square of 4.69. On their own k-mesh, these sums have 0.41 states per eV and atom at the Fermi level.", "The resistivity times λ is 10.4 × 10⁻¹⁶ Ω m² along a, 16.3 along c and 20.5 along b, with a harmonic mean of 14.5."]}, "run_times": {"this_property": ["r²SCAN single point with band energies (8 atoms, 320 k-points, bands at 98 k-points): 30 s on 4 vCPUs (AMD EPYC).", "r²SCAN single point with band energies, 2 runs (8 atoms, 320 k-points): 13 s (bands at 268 k-points) and 15 s (bands at 320 k-points) on 16 vCPUs (AMD EPYC).", "BoltzTraP2, band interpolation and Boltzmann transport, 2 runs (8 atoms, 5 bands): 11 s (98 irreducible k-points) and 11 s (268 irreducible k-points) on 4 vCPUs (AMD EPYC).", "Together these used 11 vCPU-minutes."]}}